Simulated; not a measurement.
{"step": "NHN* → NH* + N*", "face": "HfN(100)", "about": "Part of a network of reactions for the thermal atomic layer deposition of HfN on itself. The slab was cut from the crystal at rev-vdW-DF2's lattice (a = 4.529 Å), and is 6.9 Å thick, with its lowest 50% of atoms held and Hf and N outermost. In rev-vdW-DF2 it had the lowest surface energy of 6 endings with the film's own formula, of 6 low-index faces that aren't polar, each in its smallest cell. In rev-vdW-DF2's tests of this slab with Cl, CO and an adatom, a finer k-mesh than the energies' moved an energy of adsorption by up to 0.02 eV (1.1%), a wider cell (where the site was the same) by 0.01 eV (0.6%), and more held layers by 0.07 eV (3.0%), where the percentages are of those energies' mean size. Its low work function can bring the program's warning of density in the vacuum, but 7.5 Å more vacuum moved the energies of NH₃, NH₂ and Br by at most 0.001 eV (0.1% of their binding). Vibrations are taken on a rigid slab, so by the reduced mass the stretch of a bond to one of its N, other than H's, can be a quarter or more too low.", "method": "Plane-wave PAW DFT in our DFT code. rev-vdW-DF2 made the structures and vibrations, from starts that learned potentials proposed, and r²SCAN+rVV10, optB88-vdW and RPBE are single points on those structures. optB88-vdW is close kin to rev-vdW-DF2, so their agreement shows little, and RPBE has no dispersion, so it binds large fragments too weakly. A star marks what is adsorbed. Each fragment is alone in its cell on a clean face, where a film that grows is crowded and rough. Energies are electronic, with no zero-point energy unless they say so. The slab is Hf40N40, with its lowest 40 atoms held, in a cell of 1.03 nm² by 22.5 Å, with a dipole correction. Its k-mesh is 2×2 shifted for structures and 3×3 for energies, which are extrapolated from a Gaussian smearing of 0.2 eV. Each energy had a search for lower electronic states. rev-vdW-DF2's also tested for a magnet, and the other methods have spin only where it found one. Wavenumbers are with the slab held still, so by the reduced mass the stretch of a bond to one of its atoms is too low, by up to about half where that atom is much the lighter. Reactants and products are each at their lowest found, and apart, from runs that aren't among those timed here. Atoms count as bonded within 1.22 times the sum of their covalent radii plus 0.1 Å, and hollows of different stacking aren't told apart.", "search": "The learned potential PET-MAD began 18 scans and 40 guesses with the bonds half made, and refined the lowest, which it also tried at 24 other places. Another learned potential climbed from 32 copies of the lowest tops. DFT tried 1 of the lowest paths, and a lower one may exist. Moves between sites and conformers are taken to be faster than the step. One calculator jumped between all these structures, which is the likely cause of any warning on its trajectory's energy.", "known_errors": ["Against 15 barriers of small molecules on Ru, Rh, Ir and NiAl, derived from measurements (three are those of functionals that match molecular beams, one of them RPBE), the mean absolute error was 0.41 eV (46% of the mean size) in rev-vdW-DF2, 0.50 (55%) in r²SCAN+rVV10, 0.35 (39%) in optB88-vdW and 0.16 (18%) in RPBE. On average rev-vdW-DF2 put the 7 from the gas 0.56 eV (77%) too low, the 5 splittings on the surface 0.29 eV (31%) too low and the 3 recombinations 0.28 eV (22%) too high. In rev-vdW-DF2, 29 differences between them of over 0.2 eV (0.87 on average) were 58% off, and 86% had the right sign. So rev-vdW-DF2 missed our pass mark (0.2 eV and 25%, with differences under 50% off and 85% right in sign). RPBE met it. Trends between faces are barely tested. No measured case had a halogen, a precursor or a large ligand, or was on Mo or a silicide.", "A random 162 steps were searched again on PET-MAD alone, about three times as hard and from another seed. In rev-vdW-DF2 its top was over 0.1 eV lower (about 14% of a typical barrier) in 24, and that much higher in 11. Only 10 of the lower ones were converged saddles that lead to the products, and those were at most 0.5 eV lower.", "As a test of the program alone, VASP made r²SCAN+rVV10 single points on the same structures for 1099 steps of smaller fragments without spin. Its barriers differed from our DFT code's by a mean 0.004 eV (0.6% of their mean size), and by at most 0.03."], "outcome": "On the lowest proposed path DFT couldn't converge this step's saddle, so the barrier is only an estimate, which may be too high or too low. The top is no stationary point: DFT relaxed it with its reacting coordinates held where PET-MAD's path was highest, and with springs on any other bond within the adsorbate that was about to part. ", "reaction_energy_eV": {"rev-vdW-DF2": 0.22, "r²SCAN+rVV10": -0.17, "optB88-vdW": -0.02, "RPBE": -0.05, "range": "0.39 eV, 339% of their mean size (0.39 eV without RPBE)", "signs": "differ"}, "in_rev-vdW-DF2": {"apart": {"NHN*": "N to 2 Hf; N to 1 Hf", "NH*": "N to 1 Hf", "N*": "N to 2 Hf"}, "at_the_top": {"bonds_to_the_slab_Å": {"N1–Hf(s)": [2.05, 2.08], "N2–Hf(s)": [2.12, 2.23]}, "own_bonds_Å": {"N2–H3": 1.02}, "bader_charge_e": -1.95, "bader_charges_e": {"N1": -1.11, "N2": -1.2, "H3": 0.35}, "work_function_eV": {"clean": 2.87, "with_it": 3.45}, "d_band_centre_of_the_bonded_atoms_when_clean_eV": 1.44, "largest_move_of_a_slab_atom_Å": 0.45, "wavenumbers_cm-1": "397i 245 298 361 434 512 547 755 3430", "structure_Å": "N1 0.00 0.00 1.64; N2 -1.78 1.15 1.75; H3 -1.91 0.87 2.73; Hf(s) 1.38 0.42 0.14; Hf(s) -1.46 -0.50 0.29; Hf(s) -2.46 2.36 0.15"}}, "run_times": ["a search for a fragment's poses with the learned potential PET-MAD (83 atoms): 103 s on 16 vCPUs (Intel Xeon).", "a search for a step's saddles with the learned potential PET-MAD (83 atoms): 1,345 s on 16 vCPUs (AMD EPYC).", "rev-vdW-DF2 search for a saddle and its ends in our DFT code, with the learned potential PET-MAD choosing the steps (83 atoms): 630 s on 16 vCPUs (Intel Xeon).", "rev-vdW-DF2 relaxation of a slab in our DFT code (80 atoms): 41 s on 16 vCPUs (AMD EPYC).", "rev-vdW-DF2 single point on a slab in our DFT code, with a search for lower electronic states, 3 runs (80 to 83 atoms): 29 to 457 s each on 16 vCPUs (AMD EPYC).", "r²SCAN+rVV10 single point on a slab in our DFT code, with a search for lower electronic states, 2 runs (80 to 83 atoms): 399 to 712 s each on 16 vCPUs (Intel Xeon).", "optB88-vdW single point on a slab in our DFT code, with a search for lower electronic states, 2 runs (80 to 83 atoms): 94 to 164 s each on 16 vCPUs (AMD EPYC, Intel Xeon).", "RPBE single point on a slab in our DFT code, with a search for lower electronic states, 2 runs (80 to 83 atoms): 51 to 195 s each on 16 vCPUs (AMD EPYC, Intel Xeon).", "searches for saddles and their ends with a learned potential, and not DFT (83 atoms): 7 s on one shared H100.", "rev-vdW-DF2 force constants of an adsorbate by finite differences in our DFT code (83 atoms): 548 s on 16 vCPUs (Intel Xeon)."]}